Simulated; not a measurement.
{"material": "amorphous Ba₀.₇Si₀.₃O₀.₉₅N₀.₂₄ on GaN", "family": "amorphous insulators on GaN and silicon carbide", "design": {"channel": "GaN", "host": "Ba", "guest": "Si", "share": 0.3, "nitrogen": 0.2}, "what": "one cell of amorphous Ba₀.₇Si₀.₃O₀.₉₅N₀.₂₄", "formula": "Ba30N10O41Si13", "method": "Quenched from the melt with the learned potential PET-MAD, which also gave the vibrations, and relaxed with its cell in r²SCAN (our DFT code). The gap with vibrations is from one snapshot, so its difference from the gap at rest is noisy. A gap is at Γ. It passes over one filled level for every 20 anions, and up to as many empty ones that are spread over fewer than ten atoms. The optical permittivity is from r²SCAN in VASP.", "check_against_measurements": {"summary": "Barriers for holes were compared with 18 photoemission values from three groups, mostly of simple oxides on GaN. A change of insulator within one group's values was 0.63 eV off, against 1.03 eV for predicting no change, but among the metal oxides alone it was hardly better than predicting no change. Barriers for electrons failed the same check (1.6 eV off, no better than no change), and oxynitrides, the interface's own dipole and the other properties are unchecked.", "properties": {"barrier for holes": {"bar": "missed, with an error in a change of 0.63 eV, where 0.5 was allowed and predicting no change gives 1.03", "least_change_taken_as_resolved": "0.65 eV"}}, "failed": {"barrier for electrons": "an error in a change of 1.63 eV, against a bar of 0.50 and 1.60 for predicting no change"}}, "known_limit": "Against 12 measured cases on GaN and SiC, ten of this method's conduction edges were within about 0.8 eV, as often high as low. MgO's was about 3 eV too low, and that of an oxide of Al and Ti 1.5 eV too high. So a change in the barrier for electrons between insulators was no better than predicting none.", "caveats": ["By our own rule, a cell is partly crystallised if its cations' strongest Bragg peak is over half a perfect crystal's. Glassy ones have 0.15 to 0.4 of it, and some lie between.", "The hybrid's gaps of these glasses can miss those of real films by about 2 eV either way. Silica's is 9.9 eV against a measured 8.9 (Afanas'ev and Stesmans, 2000), and MgO's barriers on GaN are 2.3 eV for holes and 0.1 for electrons, against a measured 1.2 and 2.8 (Supardan and colleagues, 2019)."], "quench_ps": 13.8, "partly_crystallised": false, "gap_ev": {"r2scan": 1.896, "hse06": 2.665, "dielectric_dependent_pbe0": 3.706, "dielectric_dependent_pbe0_with_vibrations": 3.551}, "cations": {"Ba": {"anions_around": 5.533, "median_bond_angstrom": 2.727}, "Si": {"anions_around": 4.0, "median_bond_angstrom": 1.67}}, "largest_force_left_ev_angstrom": 0.236, "structure_from_learned_potential": {"lattice_angstrom": [[12.575, 0.0, 0.0], [0.0, 12.575, 0.0], [0.0, 0.0, 12.575]], "sites_fractional": [["N", 0.5495, 0.8879, 0.3754], ["Ba", 0.2484, 0.7024, 0.0999], ["Si", 0.4609, 0.2476, 0.7412], ["O", 0.5686, 0.5256, 0.2024], ["Ba", 0.9656, 0.7982, 0.3461], ["Ba", 0.1601, 0.4116, 0.2488], ["N", 0.837, 0.5837, 0.6889], ["N", 0.8159, 0.4927, 0.8918], ["O", 0.7828, 0.3678, 0.6996], ["Si", 0.8585, 0.4744, 0.7663], ["Ba", 0.4401, 0.6285, 0.3536], ["O", 0.6892, 0.3067, 0.5149], ["Ba", 0.0447, 0.1931, 0.4432], ["O", 0.0902, 0.8749, 0.463], ["Si", 0.4895, 0.1366, 0.1976], ["Ba", 0.717, 0.12, 0.3474], ["Ba", 0.2224, 0.9532, 0.3087], ["N", 0.3615, 0.152, 0.1629], ["Ba", 0.0593, 0.4052, 0.9756], ["N", 0.4342, 0.3421, 0.8309], ["Si", 0.7128, 0.2721, 0.6349], ["Ba", 0.2065, 0.138, 0.9179], ["O", 0.2109, 0.8359, 0.7074], ["O", 0.5609, 0.8337, 0.9601], ["O", 0.1097, 0.9622, 0.8432], ["Si", 0.9105, 0.3527, 0.289], ["O", 0.3861, 0.4344, 0.3777], ["O", 0.9811, 0.431, 0.7617], ["Si", 0.5491, 0.57, 0.0859], ["O", 0.9896, 0.3893, 0.3887], ["Ba", 0.5915, 0.3888, 0.3438], ["N", 0.1835, 0.1963, 0.3016], ["N", 0.5298, 0.9238, 0.5992], ["O", 0.5198, 0.6178, 0.7556], ["N", 0.449, 0.6611, 0.0664], ["O", 0.8747, 0.6903, 0.5009], ["O", 0.6753, 0.0711, 0.9529], ["O", 0.2221, 0.513, 0.0455], ["Si", 0.2264, 0.171, 0.1758], ["Ba", 0.6549, 0.345, 0.8867], ["Ba", 0.3586, 0.2378, 0.4206], ["Ba", 0.9699, 0.2301, 0.7364], ["O", 0.5755, 0.8148, 0.1706], ["O", 0.7593, 0.0754, 0.1471], ["O", 0.5147, 0.0049, 0.1943], ["Ba", 0.0492, 0.9071, 0.0385], ["O", 0.0349, 0.2136, 0.9173], ["Ba", 0.3981, 0.3365, 0.0586], ["Ba", 0.9526, 0.18, 0.1089], ["O", 0.5257, 0.1791, 0.316], ["O", 0.363, 0.6626, 0.553], ["O", 0.766, 0.2519, 0.032], ["O", 0.1088, 0.1213, 0.6266], ["O", 0.374, 0.004, 0.4585], ["O", 0.2004, 0.2717, 0.0921], ["Ba", 0.8178, 0.4831, 0.4961], ["Ba", 0.3054, 0.0538, 0.652], ["O", 0.4573, 0.124, 0.7877], ["N", 0.5684, 0.1909, 0.1018], ["O", 0.3172, 0.9343, 0.858], ["Ba", 0.383, 0.537, 0.8791], ["O", 0.0994, 0.81, 0.2071], ["O", 0.8875, 0.2221, 0.3098], ["O", 0.6054, 0.567, 0.4655], ["Si", 0.6909, 0.1497, 0.06], ["Ba", 0.0179, 0.9392, 0.6519], ["Si", 0.5463, 0.7526, 0.0579], ["O", 0.8958, 0.8016, 0.9663], ["Si", 0.2053, 0.8742, 0.8326], ["O", 0.7804, 0.1623, 0.646], ["O", 0.1631, 0.067, 0.1201], ["Si", 0.8787, 0.6992, 0.6329], ["Ba", 0.7841, 0.4666, 0.1004], ["N", 0.9654, 0.3776, 0.1673], ["Ba", 0.1699, 0.7058, 0.5546], ["O", 0.6474, 0.6612, 0.054], ["Ba", 0.4653, 0.022, 0.9743], ["O", 0.5499, 0.477, 0.999], ["O", 0.3795, 0.8393, 0.2409], ["O", 0.7975, 0.7964, 0.6679], ["O", 0.3998, 0.2484, 0.6264], ["Ba", 0.6623, 0.7529, 0.5112], ["Ba", 0.6972, 0.6674, 0.8355], ["Ba", 0.9944, 0.6704, 0.8648], ["Ba", 0.7462, 0.8953, 0.0459], ["O", 0.1788, 0.7771, 0.916], ["Ba", 0.4225, 0.7821, 0.7096], ["Si", 0.4845, 0.9424, 0.4783], ["O", 0.0, 0.7291, 0.6712], ["O", 0.7946, 0.4124, 0.3016], ["Si", 0.4979, 0.8878, 0.2504], ["Ba", 0.4731, 0.4904, 0.6009], ["O", 0.6003, 0.2535, 0.704], ["Ba", 0.6449, 0.0349, 0.7351]]}, "structure_after_r2scan": {"lattice_angstrom": [[12.572, 0.038, 0.076], [0.038, 12.271, 0.091], [0.076, 0.091, 12.294]], "sites_fractional": [["N", 0.5071, 0.8425, 0.3521], ["Ba", 0.2643, 0.715, 0.0366], ["Si", 0.4651, 0.2198, 0.7629], ["O", 0.5571, 0.5211, 0.1522], ["Ba", 0.9768, 0.7247, 0.281], ["Ba", 0.1966, 0.4496, 0.2297], ["N", 0.8496, 0.5722, 0.6823], ["N", 0.8623, 0.4742, 0.8898], ["O", 0.77, 0.3699, 0.7081], ["Si", 0.8781, 0.4561, 0.7543], ["Ba", 0.4291, 0.6176, 0.3231], ["O", 0.6652, 0.3074, 0.5272], ["Ba", 0.0643, 0.2975, 0.4932], ["O", 0.0968, 0.8186, 0.4353], ["Si", 0.4815, 0.1008, 0.2419], ["Ba", 0.6966, 0.118, 0.4231], ["Ba", 0.2319, 0.9127, 0.3106], ["N", 0.3584, 0.1418, 0.2136], ["Ba", 0.0651, 0.413, 0.963], ["N", 0.4241, 0.2503, 0.8908], ["Si", 0.696, 0.274, 0.6513], ["Ba", 0.2027, 0.146, 0.9515], ["O", 0.2069, 0.8597, 0.703], ["O", 0.5991, 0.8584, 0.9323], ["O", 0.0811, 0.9893, 0.8245], ["Si", 0.9484, 0.4559, 0.2951], ["O", 0.4207, 0.4033, 0.3338], ["O", 0.9825, 0.3867, 0.7117], ["Si", 0.5554, 0.5681, 0.0298], ["O", 0.04, 0.512, 0.375], ["Ba", 0.626, 0.3985, 0.3055], ["N", 0.1799, 0.238, 0.3297], ["N", 0.6067, 0.9482, 0.522], ["O", 0.4753, 0.5923, 0.7097], ["N", 0.469, 0.6681, 0.9889], ["O", 0.8757, 0.7022, 0.5022], ["O", 0.6731, 0.1242, 0.0283], ["O", 0.2549, 0.5034, 0.0208], ["Si", 0.2253, 0.1805, 0.2129], ["Ba", 0.695, 0.3068, 0.9151], ["Ba", 0.3599, 0.2366, 0.4256], ["Ba", 0.9644, 0.173, 0.765], ["O", 0.5788, 0.7954, 0.1403], ["O", 0.7786, 0.1009, 0.2154], ["O", 0.5108, 0.9855, 0.1756], ["Ba", 0.0499, 0.9297, 0.0548], ["O", 0.0179, 0.2134, 0.9594], ["Ba", 0.4237, 0.3301, 0.1002], ["Ba", 0.9663, 0.2198, 0.1769], ["O", 0.4923, 0.0669, 0.3737], ["O", 0.3139, 0.6104, 0.5009], ["O", 0.7434, 0.3021, 0.1284], ["O", 0.0975, 0.1331, 0.6117], ["O", 0.3787, 0.9457, 0.5074], ["O", 0.2196, 0.2738, 0.1125], ["Ba", 0.7977, 0.4858, 0.4972], ["Ba", 0.2909, 0.0603, 0.6602], ["O", 0.4853, 0.0862, 0.7536], ["N", 0.5776, 0.1946, 0.2212], ["O", 0.274, 0.943, 0.8922], ["Ba", 0.3759, 0.4744, 0.8549], ["O", 0.1309, 0.7969, 0.1777], ["O", 0.9078, 0.3435, 0.3608], ["O", 0.601, 0.5662, 0.4439], ["Si", 0.693, 0.1798, 0.1479], ["Ba", 0.035, 0.9292, 0.5904], ["Si", 0.5686, 0.7564, 0.01], ["O", 0.8941, 0.8068, 0.0764], ["Si", 0.1713, 0.8914, 0.8276], ["O", 0.7567, 0.157, 0.6603], ["O", 0.1519, 0.0783, 0.1677], ["Si", 0.8655, 0.7022, 0.6355], ["Ba", 0.8027, 0.5101, 0.0927], ["N", 0.9943, 0.4364, 0.1663], ["Ba", 0.1083, 0.6405, 0.5325], ["O", 0.6644, 0.6562, 0.0084], ["Ba", 0.463, 0.0343, 0.9604], ["O", 0.5663, 0.468, 0.9463], ["O", 0.3739, 0.812, 0.1846], ["O", 0.7584, 0.7734, 0.6723], ["O", 0.3892, 0.2621, 0.6616], ["Ba", 0.6809, 0.7557, 0.4524], ["Ba", 0.655, 0.6149, 0.7853], ["Ba", 0.933, 0.7055, 0.8875], ["Ba", 0.7394, 0.9287, 0.0935], ["O", 0.1224, 0.7887, 0.8983], ["Ba", 0.3755, 0.7543, 0.6226], ["Si", 0.4964, 0.9455, 0.4461], ["O", 0.9725, 0.7554, 0.6865], ["O", 0.8443, 0.5405, 0.2956], ["Si", 0.4876, 0.8576, 0.2189], ["Ba", 0.4665, 0.4596, 0.5631], ["O", 0.5877, 0.2763, 0.7298], ["Ba", 0.6572, 0.9685, 0.714]]}, "run_times": ["r²SCAN and HSE06 on the channel's crystal in our DFT code (4 atoms): 11 s on 16 vCPUs (Intel Xeon).", "melt, quench and vibrations of the glass with PET-MAD, 6 runs (94 atoms): 1,918 to 2,191 s each on 4 vCPUs (AMD EPYC).", "r²SCAN relaxation of the glass in our DFT code, 6 runs (94 atoms): 501 to 1,686 s each on 16 vCPUs (AMD EPYC, Intel Xeon).", "levels of the glass in our DFT code, once with HSE06 and twice with dielectric-dependent PBE0, 6 runs (94 atoms): 224 to 385 s each on 16 vCPUs (AMD EPYC, Intel Xeon).", "melt and quench of the insulator on the channel with PET-MAD, 10 runs (285 atoms): 849 to 1,461 s each on 16 vCPUs (AMD EPYC, Intel Xeon).", "r²SCAN relaxation of the stack in our DFT code, 10 runs (375 atoms): 665 to 3,105 s each on 16 vCPUs (AMD EPYC, Intel Xeon)."]}